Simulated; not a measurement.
{"formula": "CsIn3O5", "space_group": "Pnma", "property": "effective masses", "method": {"name": "r²SCAN without spin–orbit coupling or phonons, as the bare bands' conductivity masses, averaged over each edge's carriers at 300 K", "program": "The DFT code and BoltzTraP2 26.3.1", "known_error": "We have no test on bands as narrow as its holes', whose masses depend strongly on the functional, and whose real carriers often hop as small polarons, while in our tests the electrons' masses of 12 semiconductors were 8% off HSE06's."}, "notes": ["A carrier's mass is the harmonic mean over directions.", "The distance to the next band is the least at one k-point, among the states within 0.1 eV of the edge.", "Coordinates of k are in the reciprocal axes of the conventional cell.", "The remaining notes are on the crystal's structure and ground state.", "The gap of an oxide of Zn, Cd, In or tetravalent Sn in r²SCAN is often half the real one."], "structure": {"cell": {"a": 10.181, "b": 3.358, "c": 16.517}, "sites": [["Cs", "4c", 0.0345, 0.25, 0.121], ["In", "4c", 0.104, 0.25, 0.6652], ["In", "4c", 0.1861, 0.25, 0.3206], ["In", "4c", 0.3557, 0.25, 0.9903], ["O", "4c", 0.0251, 0.25, 0.4237], ["O", "4c", 0.2179, 0.25, 0.5578], ["O", "4c", 0.2283, 0.25, 0.8899], ["O", "4c", 0.3141, 0.25, 0.2205], ["O", "4c", 0.4266, 0.25, 0.7723]], "relaxed_in": "r²SCAN", "starting_structure": "a calculated one from the Materials Project"}, "values": {"electron_mass_mₑ": 0.29, "electron_masses_by_direction_mₑ": {"along b": 0.28, "along c": 0.28, "along a": 0.32}, "electron_density_of_states_mass_mₑ": 0.28, "effective_density_of_conduction_states_at_300_K_per_cm3": 3.8e+18, "conduction_bottom_at": "Γ", "distance_to_the_next_conduction_band_eV": 0.8, "hole_mass_mₑ": 9.0, "hole_masses_by_direction_mₑ": {"along a": 7.2, "along b": 7.6, "along c": 16}, "hole_density_of_states_mass_mₑ": 9.1, "effective_density_of_valence_states_at_300_K_per_cm3": 6.8e+20, "valence_top_at": "near k = (0, 0.43, 0)", "distance_to_the_next_valence_band_eV": 0.0}, "ground_state": {"method": "r²SCAN", "program": "dft", "energy_above_hull_meV_per_atom": 0, "magnetic_order": "none"}, "run_times": {"this_property": ["r²SCAN single point with band energies, 2 runs (36 atoms, 20 k-points): 19 s (bands at 1 k-point) and 34 s (bands at 28 k-points) on 4 vCPUs.", "r²SCAN single point with band energies, 5 runs (36 atoms, 20 k-points): from 40 s to 66 s (both of those: bands at 320 k-points) on 16 vCPUs (AMD EPYC), summing to 4.1 min.", "BoltzTraP2, band interpolation and Boltzmann transport (36 atoms, 14 bands, 362 irreducible k-points): 11 s on 4 vCPUs (AMD EPYC).", "Together these used 70 vCPU-minutes."]}}